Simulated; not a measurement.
{"formula": "KCrP2Se3S4", "space_group": "C2", "property": "refractive index and optical absorption", "method": {"name": "r²SCAN+rVV10 by independent particles, moved to HSE06's gap, without excitons, local fields, phonons or spin–orbit coupling", "program": "dft", "known_error": "We have no test on magnets, and in our tests on 54 other crystals with direct gaps over 1.2 eV, it missed the refractive index measured below the gap by 3% on average."}, "notes": ["In a magnet one shift for all transitions is crude, and those within an ion's own shell, which colour many such crystals, are missing.", "HSE06 can open a false gap in a magnetic chalcogenide, pnictide or intermetallic compound of V, Cr, Fe, Co or Ni that is really a metal, or make a real gap far too wide: in one of our tests three times the measured one.", "The onsets share the error of HSE06's gap. In our tests on 44 magnetic insulators of 3d metals, HSE06 missed the measured gap, mostly an edge of absorption, by 0.7 eV on average, and was usually too wide.", "The remaining notes are on the crystal's structure and ground state.", "Without a U, the gap in r²SCAN+rVV10 of a compound with moments on an open d shell can be several times too narrow.", "r²SCAN+rVV10 can choose the wrong magnetic order, or give one to a crystal that really has none."], "values": {"refractive_index_at_long_wavelengths": 2.4, "electronic_permittivity": 5.77, "refractive_index_at_589_nm": 2.59, "refractive_index_at_589_nm_by_polarisation": {"along c": 2.44, "along b": 2.59, "perpendicular to the bc plane": 2.74}, "birefringence_at_long_wavelengths": 0.215, "birefringence_at_589_nm": 0.305, "abbe_number": null, "onset_of_direct_absorption_at_1_per_μm_eV": 2.74, "onset_above_band_gap_eV": 0.06, "onset_of_direct_absorption_at_10_per_μm_eV": 3.15, "direct_absorption_at_589_nm_per_μm": 0, "efficiency_of_an_ideal_solar_cell_0.5_μm_thick_by_direct_absorption_percent": 7.8}, "structure": {"cell": {"a": 8.846, "b": 9.703, "c": 6.462, "beta": 95.63}, "sites": [["K", "2a", 0, 0, 0], ["Cr", "2b", 0, 0.3693, 0.5], ["P", "4c", 0.2041, 0.7114, 0.5812], ["Se", "2b", 0, 0.8538, 0.5], ["Se", "4c", 0.1601, 0.3427, 0.1975], ["S", "4c", 0.1459, 0.5359, 0.7196], ["S", "4c", 0.1719, 0.1975, 0.6648]], "relaxed_in": "r²SCAN+rVV10", "starting_structure": "a calculated one from the Open Quantum Materials Database"}, "ground_state": {"method": "r²SCAN+rVV10", "program": "dft", "energy_above_hull_meV_per_atom": 5, "magnetic_order": "antiferromagnetic"}, "notes_on_the_results": {"notes": ["Every transition is moved up by 0.80 eV, which makes the least direct gap 2.72 eV, as in HSE06. The band gap in HSE06 is 2.69 eV, and without phonons nothing is absorbed between the two.", "The transition across r²SCAN+rVV10's least direct gap is weak: its Kane energy 2|p|²/m is 0.21 eV, as a mean over polarisations. The first transition at that point whose mean Kane energy is 1 eV or more lies 0.74 eV higher.", "Some polarisation reaches 1 per μm at 2.72 eV, and at 3.02 eV all of them do, a spread of 0.30 eV. The first polarisation lies along b and the last at 29° from c, 90° apart.", "Up to 10 eV, the mean ε₂, smoothed by 0.1 eV, has peaks of 5.5 at 3.9 eV, 6.2 at 5.0 eV and 5.7 at 8.5 eV.", "The mean index rises by 0.2013 from 656 to 486 nm, for an Abbe number of 7.9, which doesn't count, since the crystal absorbs at or near those wavelengths.", "Sunlight (AM1.5G) offers 4.1 mA/cm² above the band gap of 2.69 eV, of which a film 500 nm thick on a mirror, with no reflection at its front, absorbs 3.6. With only the radiative loss of a perfect absorber with that gap, a film's efficiency would be 7.8%."]}, "run_times": {"this_property": ["HSE06 single point with band energies (22 atoms, 16 k-points, bands at 5 k-points, spin-polarised): 70 s on 32 vCPUs (Intel Xeon).", "r²SCAN+rVV10 single point with independent-particle optics (22 atoms, 72 k-points, 216 bands, k·p interpolation between the k-points, spin-polarised): 4.8 min on 16 vCPUs (Intel Xeon).", "r²SCAN+rVV10 single point with independent-particle optics (22 atoms, 72 k-points, 1 k-point for the optics, 49 empty bands, spin-polarised): 72 s on 16 vCPUs (AMD EPYC).", "Together these used 2.2 vCPU-hours."]}}